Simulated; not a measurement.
{"material": "amorphous Ta₅₉Bi₄₁ oxide", "nominal_atomic_percent": {"Bi": 13.27, "O": 67.64, "Ta": 19.09}, "how_its_cells_were_made": "The learned potential PET-MAD-S 1.6 cooled 6 melts of about 99 atoms (starting temperature 4200 to 4400 K) at 92 to 97 K/ps, with its pressure corrected to DFT's, to 45% of their starting temperature, and then to 300 K in a few ps. VASP, in r²SCAN+rVV10 without spin, then relaxed each glass's atoms and volume at 0 K. Springs kept the hot anions from pairing. So fast a quench leaves more disorder than a real glass has, and the composition may really crystallise or unmix.", "cell": "Number 3 of 6. One cell's values scatter about the glass's.", "atoms_in_the_cell": {"Bi": 13, "O": 67, "Ta": 19}, "structure": {"method": "A learned potential's quench, last relaxed in r²SCAN+rVV10 by our DFT code.", "cubic_cell_side_angstrom": 11.267, "positions_angstrom": {"Bi": [[10.47, 4.28, 7.02], [9.05, 9.89, 2.94], [7.6, 2.03, 5.28], [6.91, 9.53, 10.07], [1.0, 5.0, 9.81], [4.13, 3.92, 10.74], [2.92, 5.19, 4.88], [5.27, 3.32, 2.59], [10.44, 1.49, 10.71], [3.5, 0.34, 0.32], [1.91, 8.21, 6.89], [9.41, 4.57, 2.57], [1.37, 1.63, 8.08]], "O": [[5.95, 9.5, 7.95], [5.3, 1.65, 4.08], [8.66, 5.94, 6.82], [1.5, 9.19, 2.3], [0.75, 5.48, 7.8], [4.09, 9.77, 10.12], [3.67, 5.87, 9.68], [10.75, 5.51, 5.31], [5.53, 1.56, 6.75], [3.31, 7.6, 0.64], [10.66, 11.25, 8.92], [8.13, 0.64, 7.13], [0.02, 11.23, 3.71], [3.76, 7.52, 5.67], [5.67, 7.59, 10.33], [7.75, 3.3, 3.14], [2.16, 10.2, 8.12], [1.73, 9.43, 5.13], [8.49, 9.64, 8.68], [1.21, 3.14, 0.58], [5.96, 0.31, 9.2], [5.19, 4.63, 6.99], [7.1, 9.33, 2.36], [7.11, 5.63, 9.3], [8.53, 5.76, 0.96], [10.99, 7.75, 4.23], [3.88, 8.37, 8.01], [3.63, 1.1, 8.42], [9.67, 2.58, 5.06], [6.08, 4.48, 0.15], [10.11, 8.31, 1.81], [6.01, 9.39, 4.94], [8.15, 7.75, 10.85], [8.42, 1.7, 9.81], [9.15, 8.85, 5.97], [6.34, 6.96, 6.72], [3.8, 2.36, 1.32], [3.83, 10.84, 3.86], [10.64, 0.27, 6.24], [2.07, 0.9, 4.94], [6.42, 1.78, 1.25], [2.05, 0.64, 2.05], [7.64, 3.43, 7.43], [4.87, 10.58, 1.46], [3.63, 5.0, 1.24], [4.64, 5.57, 3.78], [0.34, 2.59, 3.28], [4.31, 8.32, 3.03], [0.74, 2.77, 6.3], [11.08, 9.09, 7.77], [8.02, 0.67, 3.63], [5.85, 6.69, 1.54], [0.03, 2.97, 9.29], [2.74, 3.44, 8.47], [2.15, 6.52, 3.19], [10.73, 8.77, 10.57], [8.96, 0.03, 1.24], [5.68, 2.93, 9.04], [3.47, 2.7, 5.92], [0.1, 6.3, 1.26], [10.37, 5.96, 10.07], [8.46, 6.49, 3.94], [4.15, 10.53, 6.39], [1.33, 11.11, 10.62], [9.36, 2.84, 1.13], [2.91, 3.59, 3.43], [1.81, 8.08, 9.64]], "Ta": [[9.59, 10.21, 7.31], [8.09, 1.62, 1.91], [6.98, 5.28, 7.54], [4.08, 0.94, 5.32], [4.37, 3.01, 7.6], [0.6, 7.57, 2.62], [9.94, 7.24, 0.08], [5.25, 8.41, 6.39], [11.25, 1.55, 4.95], [4.05, 6.57, 2.17], [7.14, 1.65, 8.51], [4.26, 10.55, 8.37], [1.88, 2.57, 2.17], [6.85, 6.2, 0.0], [5.41, 9.74, 3.07], [9.48, 6.97, 5.32], [0.7, 9.77, 9.49], [1.82, 10.54, 3.69], [3.66, 7.69, 10.07]]}}, "density": {"method": "The volume that VASP's r²SCAN+rVV10 gave after the learned potential's quench.", "known_error": "It was 4% from the measured density (root mean square) in 45 oxide glasses and dense films.", "g_per_cm3": 8.39}, "thermal_conductivity": {"method": "Calculated by the harmonic theory of Allen and Feldman, in r²SCAN+rVV10 without spin, by our plane-wave PAW DFT code. That relaxed the cell's atoms again at its volume, to 0.003 eV/Å, and found its force constants by perturbation theory, at 500 eV and Γ. They were interpolated to 4×4×4 wavevectors, with the long-ranged forces of the Born charges. A mode's diffusivity sums its couplings to the others by the heat flux, and we gave that sum's delta function a Gaussian's standard deviation of 0.98 meV, which is four spacings of the lower half of the modes. The modes have Bose–Einstein statistics, and the structure is frozen at every temperature. Anharmonicity, the long free paths of sound waves, any electrons' heat and a film's interfaces are left out.", "known_error": "It usually reads low, and it failed its check on films. For about 55 bulk oxide glasses at room temperature, it gave a median 0.8 of the measured value, and 0.65 to 1.1 for eight in ten. About a quarter of those were measured as diffusivities, which we multiplied by our own heat capacities. For 19 oxide and nitride films the median was 0.8 too, but that range was 0.5 to 1.6, and it predicted the changes between one laboratory's films no better than assuming none. In–Zn and In–Ga–Zn oxides read 0.45 to 0.75, and no oxide of Hf or Zr could be checked. Other temperatures are nearly unchecked, and the cold values can be much lower still, as Si₃N₄'s was at 100 K.", "at_300_k_w_per_m_k": 0.628, "along_x_y_and_z_at_300_k_w_per_m_k": [0.598, 0.664, 0.624], "by_temperature_w_per_m_k": {"100 K": 0.331, "150 K": 0.443, "200 K": 0.525, "250 K": 0.585, "300 K": 0.628, "400 K": 0.683, "500 K": 0.715, "600 K": 0.733}}, "dielectric_response": {"method": "Perturbation theory in r²SCAN+rVV10 by our DFT code, on a shifted 2×2×2 mesh, with the ions' part from the harmonic modes at Γ. One soft mode can dominate that part in a cell.", "known_error": "These weren't themselves checked against measurements. In 356 oxide cells both constants were a median 2% above those of a method in VASP, whose static constant erred by about 25% against measured oxides. That one was 1.6 to 1.8 times too high for five of nine films with much La or Zr, and only 0.4 to 0.6 of the four highest measured constants, those of Nb₂O₅, SrTa₂O₆, LaLuO₃ and a bismuth borate.", "electronic_dielectric_constant": 4.87, "static_dielectric_constant": 33.3, "mean_born_charges_e": {"Bi": 4.55, "O": -2.62, "Ta": 6.13}}, "run_times": ["r²SCAN+rVV10 relaxation, perturbation theory with a field and Allen–Feldman sums in our DFT code (99 atoms): 599 s on 16 vCPUs (AMD EPYC)."]}